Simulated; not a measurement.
{"series": "Exchange of hydroxide, oxide or water for C₃H₄O₄, to give Ti(IV) with n × malonate, at a net charge of −2", "what_changes": "the number of ligands, n", "about": "These values are gathered from the members' own records, and the series may have further members that aren't given here. A pair of members is compared in the methods that have both. The methods disagree on it if two put it in opposite orders, each by more than any stated margin, and it's otherwise too close to tell if one is within that margin. Signs are counted likewise. A percentage is null where the mean size is within the margin. Agreement between methods doesn't show that they're right.", "quantities": [{"quantity": "log₁₀ K of exchange, with 12 outer waters", "methods_and_checks": ["Single points in def2-TZVPD and SMD water, with any CCSD(T) in a local approximation (DLPNO) and near its basis limit, on B3LYP-D4's structures and vibrations of the lowest forms that a learned potential proposed, at 25 °C. Any CCSD(T) has ωB97M-V's outer waters. All methods share their arrangements, which scatter by about 6 kJ/mol a solute, so small differences between members may be chance. We found too few measured constants of this sort to check it. As a rough guide, this is the check of our binding constants. Against 553 binding constants that were measured, or follow from measured constants, ωB97M-V's values with 12 outer waters were 2.5 powers of ten off on average (50% of their mean size), with a mean error of +1.8.", {"for": ["n = 1"], "about": "The local approximation can err more for a metal's oxo ions than for other species. On seven such reactions it was within 0.04 eV of canonical CCSD(T) for four, and off by 1.0, 2.2 and 2.3 powers of ten for the rest, the last being for HMnO₄'s pKa with no outer waters, which it puts at −2.0 against the canonical −4.3 (about 50% off)."}], "members": [{"member": "n = 1", "note": "[TiO(OH)₄]²⁻ + C₃H₄O₄ ⇌ [TiO(C₃H₂O₄)(OH)₂]²⁻ + 2 H₂O.", "ωB97M-V": 14.8, "PBE0-D3(BJ)": 15.4, "r²SCAN-D4": 13.7, "CCSD(T)": 15.4}, {"member": "n = 2", "note": "[TiO(C₃H₂O₄)(OH)₂]²⁻ + C₃H₄O₄ ⇌ [Ti(C₃H₂O₄)₂(OH)₂]²⁻ + H₂O.", "ωB97M-V": 10.6, "PBE0-D3(BJ)": 9.7, "r²SCAN-D4": 10.3}], "agreement": {"margin": 0.5, "all methods": {"on_each_member's_sign": {"agree": 2, "disagree": 0}, "on_each_pair's_order": {"agree": 1, "disagree": 0}}, "PBE0-D3(BJ) against ωB97M-V": {"on_each_member's_sign": {"agree": 2, "disagree": 0}, "on_each_pair's_order": {"agree": 1, "disagree": 0}, "mean_difference": -0.15, "mean_absolute_difference_as_percent_of_the_mean_size": 5.9, "mean_absolute_difference_in_changes_between_members_as_percent_of_their_mean_size": 35.7}, "r²SCAN-D4 against ωB97M-V": {"on_each_member's_sign": {"agree": 2, "disagree": 0}, "on_each_pair's_order": {"agree": 1, "disagree": 0}, "mean_difference": -0.7, "mean_absolute_difference_as_percent_of_the_mean_size": 5.5, "mean_absolute_difference_in_changes_between_members_as_percent_of_their_mean_size": 19.0}}}, {"quantity": "log₁₀ K of exchange, with no outer waters", "methods_and_checks": ["Single points in def2-TZVPD and SMD water, with any CCSD(T) in a local approximation (DLPNO) and near its basis limit, on B3LYP-D4's structures and vibrations of the lowest forms that a learned potential proposed, at 25 °C. Each species' form was chosen by ωB97M-V, allowing for outer waters, and so needn't be its lowest without them, or in another method. We found too few measured constants of this sort to check it. As a rough guide, this is the check of our binding constants. Against 553 binding constants that were measured, or follow from measured constants, ωB97M-V's values with no outer waters were 9.3 powers of ten off on average (185% of their mean size), with a mean error of +9.3.", {"for": ["n = 1"], "about": "The local approximation can err more for a metal's oxo ions than for other species. On seven such reactions it was within 0.04 eV of canonical CCSD(T) for four, and off by 1.0, 2.2 and 2.3 powers of ten for the rest, the last being for HMnO₄'s pKa with no outer waters, which it puts at −2.0 against the canonical −4.3 (about 50% off)."}], "members": [{"member": "n = 1", "note": "[TiO(OH)₄]²⁻ + C₃H₄O₄ ⇌ [TiO(C₃H₂O₄)(OH)₂]²⁻ + 2 H₂O.", "ωB97M-V": 20.5, "PBE0-D3(BJ)": 21.7, "r²SCAN-D4": 21.1, "LC-ωPBE-D3(BJ)": 21.9, "CCSD(T)": 21.1}, {"member": "n = 2", "note": "[TiO(C₃H₂O₄)(OH)₂]²⁻ + C₃H₄O₄ ⇌ [Ti(C₃H₂O₄)₂(OH)₂]²⁻ + H₂O.", "ωB97M-V": 13.2, "PBE0-D3(BJ)": 13.6, "r²SCAN-D4": 14.8, "LC-ωPBE-D3(BJ)": 12.8}], "agreement": {"margin": 0.5, "all methods": {"on_each_member's_sign": {"agree": 2, "disagree": 0}, "on_each_pair's_order": {"agree": 1, "disagree": 0}}, "PBE0-D3(BJ) against ωB97M-V": {"on_each_member's_sign": {"agree": 2, "disagree": 0}, "on_each_pair's_order": {"agree": 1, "disagree": 0}, "mean_difference": 0.8, "mean_absolute_difference_as_percent_of_the_mean_size": 4.7, "mean_absolute_difference_in_changes_between_members_as_percent_of_their_mean_size": 11.0}, "r²SCAN-D4 against ωB97M-V": {"on_each_member's_sign": {"agree": 2, "disagree": 0}, "on_each_pair's_order": {"agree": 1, "disagree": 0}, "mean_difference": 1.1, "mean_absolute_difference_as_percent_of_the_mean_size": 6.5, "mean_absolute_difference_in_changes_between_members_as_percent_of_their_mean_size": 13.7}, "LC-ωPBE-D3(BJ) against ωB97M-V": {"on_each_member's_sign": {"agree": 2, "disagree": 0}, "on_each_pair's_order": {"agree": 1, "disagree": 0}, "mean_difference": 0.5, "mean_absolute_difference_as_percent_of_the_mean_size": 5.3, "mean_absolute_difference_in_changes_between_members_as_percent_of_their_mean_size": 24.7}}}, {"quantity": "the product's shortest bond from the centre to that ligand, in Å", "methods_and_checks": ["B3LYP-D4 in C-PCM water, with no outer waters. Each species' form was chosen by ωB97M-V, allowing for outer waters, and so needn't be its lowest without them, or in another method."], "members": [{"member": "n = 1", "note": "In [TiO(C₃H₂O₄)(OH)₂]²⁻.", "B3LYP-D4": 2.058}, {"member": "n = 2", "note": "In [Ti(C₃H₂O₄)₂(OH)₂]²⁻.", "B3LYP-D4": 1.995}]}]}